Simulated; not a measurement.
{"material": "amorphous SiO₂/largely crystalline HfO₂ with an oxide layer of 50% Ca and 50% Nb, at 3.6×10¹⁴ cations/cm²", "family": "thinner and thicker dipole layers between amorphous silica and largely crystalline hafnia", "design": {"dopant": "Ca", "codopant": "Nb", "share": 50, "cations": 4}, "added_cations_1e14_per_cm2": {"Ca": 1.81, "Nb": 1.81}, "method": "Learned potentials made this structure. NEP89 quenched the two films, and PET-MAD relaxed them, and then, with every mass set to 25 u, melted the middle of the stack at 5000 K, held it at 3200 K for 4.5 ps, cooled it to 1400 K in 9 ps and then to 100 K, and relaxed it. r²SCAN at 500 eV (PAW, Γ point, dipole correction) then relaxed it for up to 12 steps, towards 0.12 eV/Å. Atoms tagged 0 stayed where the potentials put them, and those tagged 2 moved as one body. The undoped stacks' and crystalline oxides' values were calculated beforehand in the DFT code, with the same PAW files. A threshold shift is the vacuum step of a blank, which is the same stack with a layer of HfO₂, less this stack's. The blank's layer has as many cations as this one. What HSE06 adds to the blank is taken from a blank with eight. No cell was tested for whether bonds still join the silica to the hafnia.", "check_against_measurements": "At this dose the method failed its check. With La, Al and Y, mean shifts from the blank were 0.165 V off, where predicting no shift gives 0.166, though the three came out in the measured order. From the stack with no layer, which wasn't the check's zero, they were 0.05 V off. The measured values were interpolated or scaled from other doses, and the other elements and quantities are unchecked at this one. No measured shift was compared for Ca. No measured shift was compared for Nb.", "limits": "There is no silicon channel, gate metal or fixed charge, and the layer was put at the interface by hand. The potentials have no explicit long-range electrostatics. PET-MAD's energies favour large dipoles more than r²SCAN's do, so it probably exaggerates differences between layers. The slab's free faces can set its gap. The melt's height is fixed by an assumed volume for each oxide, which the added thickness mostly repeats.", "note": "This is one small glass. Its step scatters from glass to glass by 0.6 to 1.2 V, depending on the layer, so only the mean of many is a prediction. A state's shares are as the DFT code divides it among the atoms, and another division would give other shares.", "zero_of_the_shifts": "The blank only adds HfO₂ to HfO₂, which should shift nothing, yet its vacuum step lies 0.21 ± 0.05 V from that of the stack with no layer, for an unknown cause. So the zero of these shifts is unsure by about that much, and those from the blank were mostly more negative than the measured ones.", "threshold_shift_of_all_cells_V": {"mean": -0.224, "standard_error": 0.067, "cells": 128, "mean_from_the_stack_with_no_layer": -0.011}, "r2SCAN": {"vacuum_step_hafnia_less_silica_eV": -2.604, "slab_gap_eV": 2.568, "highest_filled_state_shares": {"Si": 0.05, "O": 0.94, "Hf": 0.0, "Nb": 0.0, "Ca": 0.01}, "lowest_empty_state_shares": {"Si": 0.01, "O": 0.32, "Hf": 0.05, "Nb": 0.62, "Ca": 0.0}, "threshold_shift_V": 0.78, "largest_force_left_eV_per_angstrom": 0.109, "dopants": {"Ca": {"effective_coordination_number": 5.5, "oxygen_bond_angstrom": 2.395, "share_of_its_oxygens_on_Si": 0.83, "share_of_its_oxygens_on_Hf": 0.42}, "Nb": {"effective_coordination_number": 5.38, "oxygen_bond_angstrom": 1.959, "share_of_its_oxygens_on_Si": 0.58, "share_of_its_oxygens_on_Hf": 0.5}}, "Si_O_Si_bridges": 40, "oxygens_on_one_Si": 16, "O_O_bonds": 0}, "structure_from_the_learned_potentials": {"cell_angstrom": [10.5, 10.5, 28.0], "elements": "Si O Si O O O O O O Si O O Si O O O Si O O O Si O O O Si O O O O O Si O Si Si Si Si Si Si O O O O O Si Si O O O Si O O Si O Si Si O O Si O Si O O O O Si O O O O O Si O O Hf O O O O O O O O Hf Hf O Hf O O Hf O O O O O O O O O Hf Hf Hf Hf Hf Hf Hf O Hf O O O O O Hf Hf Hf Hf O O O Hf O O O Hf O O O Hf O O O O O Hf Hf O O O O Hf O Hf O O O O O O Nb Nb O O Ca Ca O", "tags": "00101001100001000111111100000101000011100011011011010110011001000110111021122122111211212121211222121211122111121121221122221122221212211212122111111111111", "positions_angstrom": [[4.132, 8.754, 6.016], [2.688, 8.373, 5.314], [0.378, 8.504, 13.063], [7.721, 10.191, 6.377], [0.465, 8.211, 14.66], [3.812, 10.216, 6.624], [1.936, 1.716, 6.134], [5.198, 4.224, 11.035], [7.287, 1.601, 13.282], [5.612, 3.394, 6.728], [0.353, 2.418, 8.224], [10.269, 0.332, 6.73], [8.254, 7.881, 8.551], [9.11, 0.642, 11.892], [8.756, 3.938, 7.986], [3.432, 5.638, 8.434], [9.342, 2.672, 8.818], [2.813, 10.458, 10.746], [7.494, 5.438, 15.041], [4.855, 2.326, 13.185], [3.971, 9.133, 10.71], [7.028, 2.493, 10.537], [10.287, 2.262, 13.246], [1.491, 6.085, 9.998], [0.407, 1.832, 6.686], [3.043, 1.366, 8.404], [9.001, 9.326, 8.534], [4.945, 4.82, 6.304], [0.233, 7.231, 5.635], [9.643, 6.243, 11.003], [9.237, 6.753, 6.074], [0.693, 4.832, 12.348], [8.638, 3.799, 6.359], [2.546, 6.866, 9.059], [3.883, 5.871, 6.879], [1.753, 7.31, 6.161], [0.707, 6.092, 11.4], [4.658, 3.859, 12.558], [4.508, 2.002, 10.315], [9.83, 2.774, 5.858], [2.514, 5.866, 5.984], [5.71, 3.415, 8.332], [6.167, 1.959, 15.636], [9.991, 0.63, 13.296], [7.04, 8.724, 6.158], [3.09, 3.957, 12.733], [9.286, 8.301, 12.561], [8.46, 1.379, 8.34], [5.64, 3.088, 9.949], [5.171, 0.079, 14.273], [4.424, 7.41, 6.904], [7.155, 5.224, 13.473], [5.634, 8.903, 5.354], [8.504, 7.211, 11.542], [5.937, 1.508, 14.073], [9.16, 6.843, 7.697], [8.917, 5.226, 5.646], [3.775, 0.746, 9.677], [7.836, 7.664, 10.125], [3.354, 1.25, 6.835], [6.888, 8.104, 7.68], [8.077, 4.1, 12.757], [7.098, 3.296, 6.062], [4.581, 2.198, 6.324], [8.854, 0.055, 7.49], [4.806, 9.98, 9.529], [9.337, 10.47, 14.582], [1.863, 7.658, 7.781], [7.439, 6.618, 12.625], [3.408, 7.833, 9.97], [4.819, 9.351, 15.3], [8.114, 7.74, 5.411], [9.179, 1.624, 22.632], [1.417, 3.616, 13.726], [8.144, 3.31, 17.014], [6.37, 1.622, 22.682], [9.18, 5.126, 22.629], [8.083, 8.601, 19.062], [1.44, 3.373, 20.87], [3.936, 8.623, 22.633], [5.222, 8.695, 18.956], [8.16, 5.209, 18.822], [1.558, 8.421, 16.365], [10.474, 10.371, 22.258], [0.193, 5.141, 18.772], [4.099, 3.235, 18.589], [3.93, 1.629, 22.628], [5.798, 3.794, 17.688], [7.808, 1.624, 21.159], [5.3, 1.462, 18.484], [3.972, 6.872, 20.673], [2.936, 3.318, 17.015], [9.186, 8.625, 22.632], [1.856, 1.834, 14.866], [3.107, 5.118, 18.931], [3.928, 5.127, 22.633], [6.369, 5.122, 22.683], [3.965, 3.38, 20.673], [7.125, 5.257, 16.996], [5.224, 6.873, 22.259], [6.591, 8.565, 17.519], [2.559, 5.124, 21.157], [9.573, 3.401, 18.497], [9.57, 6.948, 18.435], [3.989, 7.014, 18.595], [6.69, 3.374, 20.869], [10.477, 6.873, 22.254], [0.783, 10.089, 12.874], [4.924, 9.918, 16.848], [8.051, 1.751, 19.043], [10.488, 1.417, 18.224], [9.216, 3.372, 20.675], [1.585, 5.126, 17.088], [1.601, 1.796, 16.809], [7.807, 5.124, 21.158], [3.781, 10.284, 18.515], [9.219, 10.372, 20.675], [1.121, 5.124, 22.68], [8.141, 7.164, 16.977], [9.248, 10.384, 18.554], [1.12, 1.622, 22.686], [6.377, 8.625, 22.684], [6.694, 10.372, 20.866], [5.22, 3.374, 22.256], [5.684, 6.576, 17.592], [3.287, 8.925, 15.032], [6.695, 6.875, 20.872], [5.227, 10.372, 22.257], [1.444, 10.374, 20.87], [3.97, 10.37, 20.676], [10.431, 8.926, 17.882], [9.22, 6.875, 20.672], [0.357, 3.448, 16.93], [2.563, 8.625, 21.159], [2.556, 1.624, 21.159], [2.216, 10.324, 17.082], [2.796, 1.607, 18.991], [1.446, 6.875, 20.864], [0.361, 6.746, 16.883], [10.47, 3.372, 22.259], [1.22, 7.475, 12.169], [7.812, 8.624, 21.16], [1.127, 8.622, 22.682], [2.703, 8.598, 19.044], [7.622, 10.489, 17.248], [2.848, 6.937, 16.944], [9.522, 2.973, 10.374], [1.585, 4.912, 15.14], [6.825, 1.896, 17.39], [8.42, 2.424, 11.858], [6.16, 8.414, 15.425], [5.575, 4.84, 13.468], [3.08, 0.1, 13.155], [8.397, 8.446, 14.761], [4.411, 9.021, 12.195]]}, "structure_after_r2SCAN": {"cell_angstrom": [10.5, 10.5, 28.0], "elements": "Si O Si O O O O O O Si O O Si O O O Si O O O Si O O O Si O O O O O Si O Si Si Si Si Si Si O O O O O Si Si O O O Si O O Si O Si Si O O Si O Si O O O O Si O O O O O Si O O Hf O O O O O O O O Hf Hf O Hf O O Hf O O O O O O O O O Hf Hf Hf Hf Hf Hf Hf O Hf O O O O O Hf Hf Hf Hf O O O Hf O O O Hf O O O Hf O O O O O Hf Hf O O O O Hf O Hf O O O O O O Nb Nb O O Ca Ca O", "tags": "00101001100001000111111100000101000011100011011011010110011001000110111021122122111211212121211222121211122111121121221122221122221212211212122111111111111", "positions_angstrom": [[4.132, 8.754, 6.016], [2.688, 8.373, 5.314], [0.396, 8.601, 12.947], [7.721, 10.191, 6.377], [0.496, 8.312, 14.537], [3.812, 10.216, 6.624], [1.936, 1.716, 6.134], [5.14, 4.308, 10.941], [7.298, 1.641, 13.231], [5.612, 3.394, 6.728], [0.353, 2.418, 8.224], [10.269, 0.332, 6.73], [8.254, 7.881, 8.551], [9.107, 0.728, 11.822], [8.756, 3.938, 7.986], [3.432, 5.638, 8.434], [9.342, 2.672, 8.818], [2.792, 10.479, 10.718], [7.465, 5.616, 14.945], [4.875, 2.528, 13.106], [3.935, 9.146, 10.721], [7.016, 2.578, 10.535], [10.255, 2.33, 13.241], [1.477, 6.063, 9.959], [0.407, 1.832, 6.686], [3.043, 1.366, 8.404], [9.001, 9.326, 8.534], [4.945, 4.82, 6.304], [0.233, 7.231, 5.635], [9.618, 6.339, 10.91], [9.237, 6.753, 6.074], [0.579, 4.893, 12.29], [8.638, 3.799, 6.359], [2.546, 6.866, 9.059], [3.883, 5.871, 6.879], [1.753, 7.31, 6.161], [0.668, 6.145, 11.332], [4.615, 4.033, 12.473], [4.525, 1.998, 10.328], [9.83, 2.774, 5.858], [2.514, 5.866, 5.984], [5.71, 3.415, 8.332], [6.15, 2.16, 15.524], [9.967, 0.696, 13.226], [7.04, 8.724, 6.158], [3.042, 4.093, 12.65], [9.309, 8.417, 12.437], [8.46, 1.379, 8.34], [5.616, 3.121, 9.934], [5.119, 0.27, 14.156], [4.424, 7.41, 6.904], [7.106, 5.358, 13.392], [5.634, 8.903, 5.354], [8.503, 7.313, 11.474], [5.923, 1.67, 13.973], [9.16, 6.843, 7.697], [8.917, 5.226, 5.646], [3.787, 0.753, 9.67], [7.762, 7.708, 10.099], [3.354, 1.25, 6.835], [6.888, 8.104, 7.68], [7.993, 4.197, 12.718], [7.098, 3.296, 6.062], [4.581, 2.198, 6.324], [8.854, 0.055, 7.49], [4.801, 9.973, 9.551], [9.333, 10.491, 14.499], [1.863, 7.658, 7.781], [7.464, 6.758, 12.598], [3.384, 7.829, 10.0], [4.82, 9.508, 15.145], [8.114, 7.74, 5.411], [9.25, 1.873, 22.475], [1.387, 3.747, 13.658], [8.183, 3.533, 16.865], [6.441, 1.87, 22.525], [9.251, 5.375, 22.473], [8.125, 8.84, 18.907], [1.511, 3.621, 20.714], [4.007, 8.871, 22.476], [5.273, 8.937, 18.812], [8.206, 5.446, 18.695], [1.588, 8.633, 16.211], [10.546, 10.62, 22.102], [0.233, 5.361, 18.618], [4.139, 3.476, 18.433], [4.002, 1.878, 22.471], [5.854, 4.022, 17.584], [7.879, 1.872, 21.002], [5.326, 1.689, 18.325], [4.043, 7.12, 20.516], [2.995, 3.558, 16.859], [9.257, 8.873, 22.476], [1.914, 1.985, 14.771], [3.157, 5.355, 18.794], [3.998, 5.375, 22.477], [6.44, 5.371, 22.527], [4.036, 3.628, 20.516], [7.147, 5.483, 16.895], [5.296, 7.122, 22.102], [6.624, 8.801, 17.366], [2.63, 5.373, 21.0], [9.618, 3.627, 18.338], [9.614, 7.185, 18.281], [4.025, 7.248, 18.441], [6.762, 3.622, 20.713], [10.548, 7.122, 22.098], [0.785, 10.193, 12.782], [4.944, 10.093, 16.69], [8.094, 1.989, 18.898], [10.523, 1.638, 18.089], [9.288, 3.62, 20.519], [1.623, 5.349, 16.925], [1.665, 2.017, 16.709], [7.878, 5.372, 21.002], [3.83, 10.515, 18.352], [9.29, 10.62, 20.518], [1.192, 5.372, 22.524], [8.18, 7.384, 16.827], [9.284, 10.611, 18.393], [1.191, 1.871, 22.529], [6.448, 8.873, 22.528], [6.765, 10.621, 20.71], [5.291, 3.622, 22.1], [5.724, 6.813, 17.466], [3.275, 9.104, 14.919], [6.766, 7.123, 20.716], [5.298, 10.62, 22.1], [1.515, 10.622, 20.714], [4.041, 10.618, 20.519], [10.472, 9.158, 17.748], [9.291, 7.123, 20.516], [0.402, 3.652, 16.785], [2.634, 8.873, 21.002], [2.627, 1.872, 21.003], [2.258, 10.541, 16.955], [2.836, 1.851, 18.831], [1.517, 7.124, 20.708], [0.396, 6.971, 16.752], [10.542, 3.62, 22.102], [1.206, 7.529, 12.076], [7.883, 8.872, 21.003], [1.198, 8.87, 22.525], [2.756, 8.834, 18.901], [7.643, 10.735, 17.108], [2.882, 7.155, 16.804], [9.53, 3.025, 10.363], [1.584, 5.117, 14.996], [6.863, 2.124, 17.249], [8.414, 2.514, 11.829], [6.166, 8.587, 15.271], [5.51, 5.062, 13.359], [3.048, 0.28, 13.054], [8.377, 8.439, 14.589], [4.348, 9.075, 12.219]]}, "run_times": ["melt and quench of 2 cells with the learned potential PET-MAD, 64 runs (155 atoms): 2,238 to 5,243 s each on 4 vCPUs (AMD EPYC, Intel Xeon).", "r²SCAN relaxation, 128 runs (155 atoms): 98 to 640 s each on 16 vCPUs (AMD EPYC, Intel Xeon).", "HSE06 single point, 4 runs (155 atoms): 400 to 647 s each on 16 vCPUs (AMD EPYC)."]}